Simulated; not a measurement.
{"formula": "Zr3Sn", "space_group": "Pm-3n", "property": "phonon spectrum", "method": {"name": "harmonic phonons by finite displacements in r²SCAN", "program": "The DFT code for the forces and phonopy 4.13 for the interpolation, with our own scripts for the force constants and sums", "known_error": "In our tests on crystals that r²SCAN makes magnetic metals, the highest optical frequency at Γ, without any longitudinal shift, was typically 4% from the measured one and at worst 19% (12 crystals), but it gave a stable ferromagnet (hcp Co) a large imaginary mode in two programs."}, "notes": ["The force constants are from frozen waves at 4 distinct wavevectors, on a superlattice that is at least 11 Å across.", "The electrons are smeared by 0.15 eV, which weakens any anomaly that comes from the Fermi surface.", "The sums over the modes are given whether or not the crystal survives to each temperature, and leave out anharmonicity, thermal expansion, the electrons' part and the spins' part.", "The k-points can move a metal's low modes far: in our tests a denser mesh raised one by half in one metal, and made a large imaginary one real in another.", "The spectrum is that of this magnetic state, and weak moments that the real metal lacks could hide an instability.", "An instability that the Fermi surface causes between the calculated wavevectors could be missed, as could a weak one to a uniform strain.", "The Debye temperature is that of a Debye spectrum with the same mean frequency, and can lie far from the usual one, which rests on the sound waves.", "The dispersion's lines are in the reciprocal axes of the conventional cell, and run from Γ up to the wave that doubles the primitive cell. A point with * is interpolated, which is least sure for the lowest branches, and can make a real mode imaginary.", "The values leave out spin–orbit coupling."], "caution": "The crystal's structure or ground state is in some doubt; see the notes after the results.", "values": {"has_imaginary_modes": false, "highest_frequency_cm-1": 240, "optical_frequencies_at_gamma_cm-1": [92, 92, 92, 111, 111, 111, 117, 117, 117, 127, 127, 127, 155, 155, 155, 159, 159, 159, 224, 224, 240], "frequencies_at_zone_boundary_cm-1": {"X": [51, 51, 63, 63, 114, 114, 120, 120, 120, 120, 123, 123, 128, 128, 132, 132, 136, 136, 154, 154, 158, 158, 219, 219], "M": [67, 67, 80, 95, 104, 104, 106, 108, 116, 118, 119, 119, 133, 133, 145, 145, 145, 146, 146, 152, 155, 155, 169, 221], "R": [100, 100, 100, 100, 100, 100, 115, 115, 118, 118, 118, 118, 128, 128, 128, 128, 128, 128, 167, 167, 167, 167, 167, 167]}, "dispersion_cm-1": {"(ζ, 0, 0)": {"ζ = 0": [0, 0, 0, 92, 92, 92, 111, 111, 111, 117, 117, 117, 127, 127, 127, 155, 155, 155, 159, 159, 159, 224, 224, 240], "ζ = 1/8*": [15, 15, 35, 88, 88, 94, 112, 114, 114, 116, 118, 118, 126, 126, 127, 153, 155, 155, 156, 159, 159, 219, 223, 236], "ζ = 1/4*": [29, 29, 68, 79, 79, 99, 114, 115, 115, 115, 123, 123, 125, 125, 127, 147, 149, 155, 155, 158, 158, 200, 220, 229], "ζ = 3/8*": [43, 43, 70, 70, 99, 108, 114, 114, 119, 119, 121, 121, 125, 129, 129, 136, 141, 154, 154, 158, 158, 169, 218, 223], "ζ = 1/2": [51, 51, 63, 63, 114, 114, 120, 120, 120, 120, 123, 123, 128, 128, 132, 132, 136, 136, 154, 154, 158, 158, 219, 219]}, "(ζ, ζ, 0)": {"ζ = 0": [0, 0, 0, 92, 92, 92, 111, 111, 111, 117, 117, 117, 127, 127, 127, 155, 155, 155, 159, 159, 159, 224, 224, 240], "ζ = 1/8*": [20, 21, 49, 85, 88, 92, 111, 114, 115, 118, 119, 120, 125, 125, 128, 153, 154, 155, 156, 156, 159, 216, 219, 232], "ζ = 1/4*": [36, 40, 75, 89, 89, 95, 108, 108, 116, 116, 123, 124, 127, 130, 133, 147, 147, 151, 152, 155, 157, 197, 197, 222], "ζ = 3/8*": [57, 58, 69, 99, 100, 101, 106, 109, 110, 120, 128, 130, 130, 131, 136, 142, 143, 147, 150, 155, 155, 166, 178, 221], "ζ = 1/2": [67, 67, 80, 95, 104, 104, 106, 108, 116, 118, 119, 119, 133, 133, 145, 145, 145, 146, 146, 152, 155, 155, 169, 221]}, "(ζ, ζ, ζ)": {"ζ = 0": [0, 0, 0, 92, 92, 92, 111, 111, 111, 117, 117, 117, 127, 127, 127, 155, 155, 155, 159, 159, 159, 224, 224, 240], "ζ = 1/8*": [25, 25, 58, 85, 89, 89, 112, 112, 113, 119, 119, 123, 124, 127, 127, 153, 154, 154, 156, 156, 156, 216, 216, 227], "ζ = 1/4*": [48, 48, 85, 88, 90, 90, 108, 110, 110, 124, 124, 126, 130, 130, 139, 146, 146, 147, 149, 156, 156, 196, 197, 197], "ζ = 3/8*": [75, 75, 90, 94, 99, 99, 112, 112, 112, 126, 126, 127, 127, 127, 131, 139, 139, 143, 156, 162, 162, 173, 177, 177], "ζ = 1/2": [100, 100, 100, 100, 100, 100, 115, 115, 118, 118, 118, 118, 128, 128, 128, 128, 128, 128, 167, 167, 167, 167, 167, 167]}}, "density_of_states": {"bin_width_cm-1": 20, "percent_of_modes": [0, 1, 4, 6, 8, 20, 24, 23, 4, 2, 5, 1]}, "mean_frequency_cm-1": 127, "mean_frequency_by_element_cm-1": {"Zr": 129, "Sn": 120}, "debye_temperature_of_the_mean_frequency_K": 243, "widest_gap_cm-1": 0, "zero_point_energy_meV_per_atom": 23.6, "vibrational_free_energy_meV_per_atom": {"50 K": 23, "100 K": 18, "200 K": -6, "298 K": -41, "600 K": -193, "1000 K": -455}, "vibrational_entropy_J_per_K_mol_atoms": {"50 K": 4.7, "100 K": 14.8, "200 K": 29.6, "298 K": 39.1, "600 K": 56.2, "1000 K": 68.9}, "isochoric_heat_capacity_J_per_K_mol_atoms": {"50 K": 9.9, "100 K": 18.9, "200 K": 23.2, "298 K": 24.1, "600 K": 24.7, "1000 K": 24.9}, "isochoric_specific_heat_at_298_K_J_per_g_K": 0.246, "mean_on_site_force_constant_N_per_m": {"Zr": 98, "Sn": 110}, "rms_displacement_along_one_axis_at_298_K_Å": {"Zr": 0.092, "Sn": 0.086}, "rms_displacement_along_one_axis_at_0_K_Å": {"Zr": 0.041, "Sn": 0.037}}, "structure": {"cell": {"a": 5.637}, "sites": [["Zr", "6c", 0.25, 0, 0.5], ["Sn", "2a", 0, 0, 0]], "relaxed_in": "r²SCAN", "starting_structure": "a calculated one from the Materials Project"}, "ground_state": {"method": "r²SCAN", "program": "dft", "energy_above_hull_meV_per_atom": 24, "magnetic_order": "ferromagnetic"}, "notes_on_the_results": {"notes": ["The zone's boundary is listed only where a wave doubles the cell. The softest mode there has 69% of its kinetic energy on Zr and 31% on Sn, and moves the atoms mostly across the wavevector. Zr moves furthest.", "The spectrum has no gap wider than 6 cm⁻¹.", "The forces are those of its calculated ferromagnetic order at 0 K.", "The remaining notes are on the crystal's structure and ground state.", "DFT often gives a metal weak moments that the real one lacks, so this one's may not be real."]}, "run_times": {"this_property": ["r²SCAN single point (8 atoms, 864 k-points, spin-polarised): 33 s on 4 vCPUs (Intel Xeon).", "r²SCAN single point, 8 runs (spin-polarised): from 1.8 min (8 atoms, 864 k-points) to 5.3 min (16 atoms, 432 k-points) on 16 vCPUs (AMD EPYC), summing to 28 min.", "phonopy, phonon spectrum and thermal properties from given force constants (8 atoms): 2 s on 4 vCPUs (AMD EPYC).", "phonopy, phonon density of states from given force constants (8 atoms): 2 s on 4 vCPUs (AMD EPYC).", "phonopy, phonon dispersion from given force constants (8 atoms): 2 s on 4 vCPUs (AMD EPYC).", "Together these used 7.5 vCPU-hours."]}}